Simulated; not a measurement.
{"formula": "Cd", "space_group": "P6_3/mmc", "property": "sound speeds, the Debye temperature, and rough estimates of the thermal conductivity", "method": {"name": "Christoffel's equation for sound, starting from the crystal as relaxed in AM05", "program": "VASP 6.6.1", "run_in": "AM05", "by_quantity": ["Debye temperature, longitudinal speed of sound, transverse speed of sound: AM05, from the elastic constants"], "in_general": "The elastic constants, from strained cells in the ground state's own method, give the speeds and the Debye temperature. Cahill's model gives the conductivity of a glass, and Slack's formula a rough one for the crystal, with no scattering calculated and the anharmonicity guessed from Poisson's ratio. In our test on 51 measured crystals, with r²SCAN's elastic constants, Slack's was typically off by a factor of 2.6, either way. The ground state's own program gives the stresses. Our own scripts fit the elastic constants to them, and apply the published formulas."}, "values": {"longitudinal_sound_speed_of_a_polycrystal_in_km/s": 3.17, "shear_sound_speed_of_a_polycrystal_in_km/s": 1.72, "Debye_mean_of_the_sound_speeds_in_km/s": 1.85, "highest_sound_speed_in_any_direction_in_km/s": 3.82, "lowest_sound_speed_in_any_direction_in_km/s": 1.47, "acoustic_impedance_of_a_polycrystal_in_MRayl": 28.0, "Debye_temperature_from_the_elastic_constants_in_K": 199, "least_lattice_thermal_conductivity_at_300_K_by_Cahill's_model_in_W/(m_K)": 0.46, "lattice_thermal_conductivity_at_300_K_by_Slack's_formula_in_W/(m_K)": null}, "structure": {"cell": {"a": 2.946, "c": 5.62}, "sites": [["Cd", "2c", "1/3", "2/3", 0.25]], "relaxed_in": "AM05", "starting_structure": "a measured one from the Crystallography Open Database"}, "notes_on_the_results": {"notes": ["Sound, from the elastic constants by VASP's AM05: in a polycrystal 3.17 km/s lengthwise and 1.72 in shear, from a bulk modulus of 53.8 GPa, a shear modulus of 26.0 GPa and a density of 8.84 g/cm³. Its acoustic impedance is 28.0 MRayl.", "The three waves' speeds in km/s are 3.82, 2.16 and 1.47 along a; 2.38, 1.47 and 1.47 along c. Over all directions they range from 1.47 to 3.82.", "Debye temperature: 199 K, from a mean speed of 1.85 km/s, which is over the single crystal's directions and weights the slowest waves most.", "Cahill's model gives 0.46 W/(m K) at 300 K for the conductivity that its lattice would have as a glass, which is roughly the least that it could have.", "In AM05 it is a metal, whose electrons carry and scatter heat, so Slack's estimate is left out."]}, "run_times": {"this_calculation": ["The learned potential PET-OMat, finite-difference Hessian to precondition DFT's relaxation, 4 runs (2 atoms): 1 to 8 s each on 4 vCPUs (Intel Xeon), summing to 17 s.", "VASP, AM05 relaxation in a fixed cell for the elastic constants, 4 runs (2 atoms, 11,760 k-points): from 32 s (1 step) to 9.3 min (3 steps) on 16 vCPUs (AMD EPYC), summing to 17 min.", "Together these used 4.4 vCPU-hours."]}}